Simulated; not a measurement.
{"formula": "Dy2Ni3B6", "space_group": "Cmmm", "property": "optical response and colour of a metal", "method": {"name": "r²SCAN", "program": "our DFT code", "known_error": "In our tests on 21 metals, its reflectance near 633 nm missed the measured one by 4 percentage points in the median, but by 19 to 28 in copper, TiN and AuAl₂, and in an earlier test by 38 in VN."}, "notes": ["The spectrum is that of independent particles, without local fields or spin–orbit coupling. The free electrons' damping isn't calculated, but taken as 0.1 eV. The transitions between bands are smeared by 0.1 eV, and their lifetimes, which would smooth peaks and dips, are left out.", "A reflectance is a flat surface's at normal incidence, and the colour is that of its mirror reflection in daylight. They and ε are means over polarisations. The film is free-standing and has that mean ε, and the sunlight is AM1.5G. The sphere is far smaller than the wavelength, and a value for a range is a mean over photon energy.", "These are the figures of the magnetic order that is given, and can change much with that order. The plasma energy and colour can be far off if the moments are false. The 4f electrons of Dy are held in the core, so every transition from or to them is missing.", "The lowest plasmon is taken as the first energy at which ε₁ rises through zero with an ε₂ under 2, or under 5 if that zero is sharp. The strongest peak of energy loss can lie far higher. Over 8 eV ε₁ often grazes zero, so the plasmon can be many eV wide, and another zero could have counted. Its energy hasn't been tested against measurement.", "The remaining notes are on the crystal's structure and ground state.", "Dy is calculated as trivalent, with its 4f electrons held in the core, so their moment and levels are left out. Its PAW file is pslibrary's, regenerated with an added f projector that was set by agreement with VASP."], "caution": "The crystal's structure or ground state is in some doubt; see the notes after the results.", "structure": {"cell": {"a": 7.694, "b": 8.627, "c": 3.455}, "sites": [["Dy", "4i", 0, 0.2249, 0], ["Ni", "2c", 0.5, 0, 0.5], ["Ni", "4g", 0.2736, 0, 0], ["B", "4h", 0.1133, 0, 0.5], ["B", "8q", 0.2344, 0.3508, 0.5]], "relaxed_in": "r²SCAN", "starting_structure": "a calculated one from the Materials Project"}, "values": {"unscreened_plasma_energy_of_free_electrons_eV": 3.31, "least_unscreened_plasma_energy_over_polarisations_eV": 2.77, "polarisation_of_plasmon_and_onset": "along c", "lowest_plasmon_eV": 18.56, "interband_onset_eV": null, "reflectance_percent": {"450 nm": 47, "550 nm": 51, "633 nm": 58, "650 nm": 59}, "permittivity_at_633_nm": {"ε1": -5.2, "ε2": 18}, "interband_ε2": {"0.5 eV": 51, "0.75 eV": 35, "1 eV": 37, "1.25 eV": 35, "1.5 eV": 29, "2 eV": 17, "3 eV": 12, "5 eV": 6.2}, "plasmonic_quality_−ε1/ε2_at_633_nm": 0.29, "colour_CIELAB": {"L*": 77, "a*": 4, "b*": 5, "C*": 6}, "sunlight_absorbed_by_an_opaque_piece_percent": 43, "daylight_through_a_10_nm_film_percent": 30, "width_of_hyperbolic_range_eV": 0.0, "absorption_of_a_small_sphere_in_water_um2_per_um3": {"400 to 700 nm": 19, "700 to 1350 nm": 4.6}, "mean_interband_ε2_from_800_to_2500_nm": 36}, "ground_state": {"method": "r²SCAN", "program": "our DFT code", "energy_above_hull_meV_per_atom": 4, "magnetic_order_without_4f_moments": "ferromagnetic", "kind_of_order_is_decided_in_this_method": false}, "notes_on_the_results": {"notes": ["The free electrons' plasma energy is 3.31 eV (2.8 along a, 3.5 along b and 3.6 along c). The plasmon is given for light polarised along c, where the crystal conducts best. That polarisation's ε₁ first rises through zero at 0.69 eV, but with an ε₂ of 29 that is too damped to count as a plasmon. The lowest zero that is sharp, or has little loss, is the plasmon at 18.56 eV.", "For light polarised along c, the ε₂ of the transitions between bands is already over 1 at 0.3 eV, the lowest energy that is looked at, so no onset is given. A clear window, in which it stays under 1 just above the plasmon, is looked for only where the plasmon lies under 5 eV.", "At 633 nm, depending on the polarisation, it reflects 59% along a, 59% along b and 57% along c, a contrast of 3 points by the unrounded values.", "The absorption of a small sphere of it in water has no strong, clear peak between 0.5 and 5 eV, but rises to 50 μm² per μm³ by 5 eV. The sphere's plasmon needs ε₁ near −3.5 and a small ε₂.", "From 0.43 eV to 1.47 eV, ε₁ is negative for one polarisation and positive for another, and that is the widest of several such stretches. But to count as hyperbolic it has to be larger in size than ε₂ in both, and no such range is 0.05 eV wide. Within that stretch it comes nearest at 1.24 eV, where ε is 10 + 38i along a, −8.6 + 32i along b and 2.0 + 37i along c.", "The remaining notes are on the crystal's structure and ground state.", "The magnetic order is undecided, since the lowest states are too close to rank with confidence. DFT often gives a metal weak moments, outside its 4f shells, that the real one lacks, so this one's may not be real."]}, "run_times": {"this_property": ["Our DFT code, r²SCAN single point with independent-particle optics (11 atoms, 840 k-points, 64 empty bands, spin-polarised): 13 min on 16 vCPUs (AMD EPYC)."]}}